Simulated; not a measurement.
{"formula": "LaTl2Sn", "space_group": "P4/mmm", "property": "relaxed structure and formation energy", "method": {"name": "r²SCAN", "program": "our DFT code", "known_error": "On alloys and other crystals with few anions or none in our tests, it missed measured formation enthalpies by 0.05 eV per atom and volumes by 1.5% on average. Its competing phases and elements may have used any of our builds. Put on one zero, their energies agreed within 0.13 meV per atom in nine of ten, but about one magnetic run in fifty ended in another state."}, "notes": ["A learned potential took the relaxation's first steps, and DFT finished it. No distortion of lower symmetry was looked for, except any that an order of spins or orbitals brings, so the crystal may be unstable against one.", "The values with spin–orbit coupling rest on a further run, with no atom moved. All the others leave it out. In our tests on six compounds, our DFT code and VASP differed by 0.01 eV per atom on average in the coupling's effect on the formation energy.", "The hull is built from a list of measured and predicted phases of these elements, in the same method. Most of those were relaxed by a learned potential and then loosely by DFT, which in a few left the potential's cell as it was.", "Without spin–orbit coupling, which lowers free atoms of Tl, Pb, Bi and Po, the cohesive energy is too high.", "The states at the Fermi level are averaged over about 0.1 eV.", "The formation energy is relative to double hcp La, hcp Tl and grey Sn.", "Our list of phases has no other structure of this formula, so none was compared.", "r²SCAN puts grey tin, the reference for Sn, about 0.1 eV per atom too far below white tin, the metal (against the real difference in Mehl et al., arXiv:2010.07168). So a metal's formation energy can be about 0.1 eV too high for each Sn atom, as our fit to measured intermetallics also finds, with a wide scatter. That changes its energy above the hull only where elemental Sn is a competing phase."], "structure": {"cell": {"a": 4.789, "c": 4.976}, "sites": [["La", "1a", 0, 0, 0], ["Tl", "2e", 0, 0.5, 0.5], ["Sn", "1c", 0.5, 0.5, 0]], "relaxed_in": "r²SCAN", "before_relaxation": {"source": "a calculated one from the Alexandria database", "space_group": "P4/mmm", "cell": {"a": 4.768, "c": 5.064}, "sites": [["La", "1a", 0, 0, 0], ["Tl", "2e", 0, 0.5, 0.5], ["Sn", "1c", 0.5, 0.5, 0]]}}, "values": {"formation_energy_eV_per_atom": -0.494, "energy_above_hull_meV_per_atom": 2, "cohesive_energy_eV_per_atom": 3.33, "band_gap_eV": 0.0, "states_at_fermi_level_per_eV_per_atom": 0.61, "unenhanced_sommerfeld_coefficient_mJ_per_K2_per_mol_of_atoms": 1.43, "density_g_per_cm3": 9.7, "volume_Å3_per_atom": 28.53, "magnetic_order": "none", "formation_energy_with_spin_orbit_eV_per_atom": -0.516, "band_gap_with_spin_orbit_eV": 0.0, "states_at_fermi_level_with_spin_orbit_per_eV_per_atom": 0.7, "dimensions_of_bonding": 3, "is_polar": false, "nearest_neighbours_Å": {"La–Sn": 3.39, "Tl–Tl": 3.39}, "neighbours": {"La": "4 Sn at 3.39 Å and 8 Tl at 3.45 Å [cuboctahedron]", "Tl": "4 Tl at 3.39 Å, 4 La at 3.45 Å and 4 Sn at 3.45 Å [cuboctahedron]", "Sn": "4 La at 3.39 Å and 8 Tl at 3.45 Å [cuboctahedron]"}, "lowest_mixture_of_other_formulas": [{"formula": "La2Tl5Sn", "space_group": "Pbam", "share_of_atoms": 0.571, "formation_energy_eV_per_atom": -0.466, "structure_is_from": "Alexandria"}, {"formula": "La3Sn5", "space_group": "Fdd2", "share_of_atoms": 0.286, "formation_energy_eV_per_atom": -0.801, "structure_is_by_analogy": true}, {"formula": "Tl", "share_of_atoms": 0.143}], "energy_above_that_mixture_meV_per_atom": 2}, "notes_on_the_results": {"notes": ["The relaxed crystal is itself among the listed phases, one from Alexandria.", "No lower state came from starting with parallel or opposed spins."]}, "run_times": {"relaxation_and_ground_state": ["The learned potential PET-MAD, first guess at the structure, which DFT may not use (4 atoms): 13 s on 4 vCPUs (AMD EPYC).", "Our DFT code, r²SCAN single point, 8 runs: from 6 s (4 atoms, 288 k-points, light settings) to 15 s (8 atoms, 144 k-points, spin-polarised, light settings) on 4 vCPUs (Intel Xeon), summing to 83 s.", "Our DFT code, r²SCAN relaxation (4 atoms, 320 k-points, 5 steps): 13 s on 4 vCPUs (Intel Xeon).", "Our DFT code, r²SCAN relaxation (4 atoms, 1,764 k-points, 5 steps): 17 s on 16 vCPUs (Intel Xeon).", "Our DFT code, r²SCAN single point with band energies (4 atoms, 360 k-points, bands at 193 k-points): 15 s on 4 vCPUs (Intel Xeon).", "Our DFT code, r²SCAN single point with density of states (4 atoms, 1,296 k-points): 15 s on 4 vCPUs (Intel Xeon).", "Our DFT code, r²SCAN+SOC single point with density of states (4 atoms, 1,296 k-points): 25 s on 16 vCPUs (Intel Xeon).", "Together these used 20 vCPU-minutes."]}}